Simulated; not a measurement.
{"formula": "Zn(OH)2", "space_group": "P2_12_12_1", "property": "infrared spectrum", "method": {"name": "r²SCAN, from the harmonic vibrations at Γ and the Born charges", "program": "dft", "known_error": "In our tests of r²SCAN on 200 measured infrared and Raman lines of 41 crystals, half of the frequencies were within 1.6% and nine in ten within 7%, soft ones worst, but no intensity was compared with a measurement."}, "notes": ["By symmetry, the optical modes are 15A, seen in Raman spectra alone; and 14B1 + 14B2 + 14B3, seen in both Raman and infrared spectra.", "Only a few kinds of bond are examined in naming a mode's motion, so it may also stretch others.", "The lines are at their harmonic, transverse frequencies. Stability away from Γ wasn't calculated. Intensities are areas, averaged over directions and for a mole of the formula as it's written. A relative one has the largest as 100, and is null where symmetry forbids the line. Brackets give the direction of the field that is absorbed. Only the main shares of the kinetic energy are given.", "Harmonic stretches of bonds to H lie several per cent above the real ones.", "The remaining notes are on the crystal's structure and ground state.", "The gap in r²SCAN is typically 20 to 30% too narrow, by our tests."], "values": {"infrared_active_lines": 42, "strongest_line_cm-1": 3311, "its_intensity_km_per_mol": 1207, "total_intensity_km_per_mol": 4222, "highest_polar_longitudinal_frequency_cm-1": 3417, "lines": [{"frequency_cm-1": 57, "symmetry": "A", "relative_intensity": null, "raman_active": true, "kinetic_energy": "Zn 61%, O 37%"}, {"frequency_cm-1": 88, "symmetry": "A", "relative_intensity": null, "raman_active": true, "kinetic_energy": "Zn 84%, O 15%"}, {"frequency_cm-1": 113, "symmetry": "B1 (∥ c)", "relative_intensity": 0, "raman_active": true, "kinetic_energy": "Zn 61%, O 37%"}, {"frequency_cm-1": 125, "symmetry": "B1 (∥ c)", "relative_intensity": 0, "raman_active": true, "kinetic_energy": "Zn 71%, O 28%"}, {"frequency_cm-1": 127, "symmetry": "B3 (∥ a)", "relative_intensity": 0, "raman_active": true, "kinetic_energy": "Zn 85%"}, {"frequency_cm-1": 136, "symmetry": "B2 (∥ b)", "relative_intensity": 0, "raman_active": true, "kinetic_energy": "Zn 79%, O 20%"}, {"frequency_cm-1": 139, "symmetry": "B2 (∥ b)", "relative_intensity": 0, "raman_active": true, "kinetic_energy": "Zn 82%, O 16%"}, {"frequency_cm-1": 148, "symmetry": "B3 (∥ a)", "relative_intensity": 0, "raman_active": true, "kinetic_energy": "Zn 77%, O 22%"}, {"frequency_cm-1": 152, "symmetry": "A", "relative_intensity": null, "raman_active": true, "kinetic_energy": "Zn 73%, O 25%"}, {"frequency_cm-1": 158, "symmetry": "A", "relative_intensity": null, "raman_active": true, "kinetic_energy": "O 67%, Zn 30%", "motion": "shifts OH groups"}, {"frequency_cm-1": 194, "symmetry": "B2 (∥ b)", "relative_intensity": 2, "raman_active": true, "kinetic_energy": "O 87%", "motion": "shifts OH groups"}, {"frequency_cm-1": 210, "symmetry": "B3 (∥ a)", "relative_intensity": 3, "raman_active": true, "kinetic_energy": "O 76%, Zn 18%", "motion": "shifts OH groups"}, {"frequency_cm-1": 218, "symmetry": "B1 (∥ c)", "relative_intensity": 1, "raman_active": true, "kinetic_energy": "O 64%, Zn 31%", "motion": "shifts OH groups"}, {"frequency_cm-1": 254, "symmetry": "B3 (∥ a)", "relative_intensity": 3, "raman_active": true, "kinetic_energy": "O 95%", "motion": "shifts OH groups"}, {"frequency_cm-1": 256, "symmetry": "B1 (∥ c)", "relative_intensity": 2, "raman_active": true, "kinetic_energy": "O 82%, Zn 15%", "motion": "shifts OH groups"}, {"frequency_cm-1": 270, "symmetry": "B2 (∥ b)", "relative_intensity": 5, "raman_active": true, "kinetic_energy": "O 85%", "motion": "shifts OH groups"}, {"frequency_cm-1": 286, "symmetry": "A", "relative_intensity": null, "raman_active": true, "kinetic_energy": "O 94%", "motion": "shifts OH groups"}, {"frequency_cm-1": 374, "symmetry": "B3 (∥ a)", "relative_intensity": 5, "raman_active": true, "kinetic_energy": "O 81%, Zn 15%", "motion": "shifts OH groups"}, {"frequency_cm-1": 376, "symmetry": "B1 (∥ c)", "relative_intensity": 3, "raman_active": true, "kinetic_energy": "O 71%, Zn 25%", "motion": "shifts OH groups"}, {"frequency_cm-1": 382, "symmetry": "A", "relative_intensity": null, "raman_active": true, "kinetic_energy": "O 85%", "motion": "shifts OH groups"}, {"frequency_cm-1": 385, "symmetry": "B2 (∥ b)", "relative_intensity": 0, "raman_active": true, "kinetic_energy": "O 85%", "motion": "shifts OH groups"}, {"frequency_cm-1": 393, "symmetry": "A", "relative_intensity": null, "raman_active": true, "kinetic_energy": "O 78%, Zn 18%", "motion": "shifts OH groups"}, {"frequency_cm-1": 407, "symmetry": "B2 (∥ b)", "relative_intensity": 5, "raman_active": true, "kinetic_energy": "O 74%, Zn 21%", "motion": "shifts OH groups"}, {"frequency_cm-1": 415, "symmetry": "B1 (∥ c)", "relative_intensity": 0, "raman_active": true, "kinetic_energy": "O 78%, Zn 18%", "motion": "shifts OH groups"}, {"frequency_cm-1": 415, "symmetry": "B3 (∥ a)", "relative_intensity": 2, "raman_active": true, "kinetic_energy": "O 77%, Zn 18%", "motion": "shifts OH groups"}, {"frequency_cm-1": 476, "symmetry": "A", "relative_intensity": null, "raman_active": true, "kinetic_energy": "O 86%", "motion": "shifts OH groups"}, {"frequency_cm-1": 482, "symmetry": "B3 (∥ a)", "relative_intensity": 4, "raman_active": true, "kinetic_energy": "O 86%", "motion": "shifts OH groups"}, {"frequency_cm-1": 484, "symmetry": "B2 (∥ b)", "relative_intensity": 3, "raman_active": true, "kinetic_energy": "O 83%", "motion": "shifts OH groups"}, {"frequency_cm-1": 484, "symmetry": "A", "relative_intensity": null, "raman_active": true, "kinetic_energy": "O 83%", "motion": "shifts OH groups"}, {"frequency_cm-1": 502, "symmetry": "B1 (∥ c)", "relative_intensity": 11, "raman_active": true, "kinetic_energy": "O 81%", "motion": "shifts OH groups"}, {"frequency_cm-1": 548, "symmetry": "B2 (∥ b)", "relative_intensity": 0, "raman_active": true, "kinetic_energy": "O 85%", "motion": "shifts OH groups"}, {"frequency_cm-1": 550, "symmetry": "B1 (∥ c)", "relative_intensity": 0, "raman_active": true, "kinetic_energy": "O 97%", "motion": "shifts OH groups"}, {"frequency_cm-1": 558, "symmetry": "B3 (∥ a)", "relative_intensity": 0, "raman_active": true, "kinetic_energy": "O 87%", "motion": "shifts OH groups"}, {"frequency_cm-1": 783, "symmetry": "B3 (∥ a)", "relative_intensity": 6, "raman_active": true, "kinetic_energy": "H 94%", "motion": "turns OH groups"}, {"frequency_cm-1": 795, "symmetry": "B1 (∥ c)", "relative_intensity": 0, "raman_active": true, "kinetic_energy": "H 94%", "motion": "turns OH groups"}, {"frequency_cm-1": 841, "symmetry": "A", "relative_intensity": null, "raman_active": true, "kinetic_energy": "H 95%", "motion": "turns OH groups"}, {"frequency_cm-1": 857, "symmetry": "B2 (∥ b)", "relative_intensity": 2, "raman_active": true, "kinetic_energy": "H 94%", "motion": "turns OH groups"}, {"frequency_cm-1": 923, "symmetry": "A", "relative_intensity": null, "raman_active": true, "kinetic_energy": "H 96%", "motion": "turns OH groups"}, {"frequency_cm-1": 934, "symmetry": "B2 (∥ b)", "relative_intensity": 8, "raman_active": true, "kinetic_energy": "H 96%", "motion": "turns OH groups"}, {"frequency_cm-1": 1015, "symmetry": "B3 (∥ a)", "relative_intensity": 0, "raman_active": true, "kinetic_energy": "H 97%", "motion": "turns OH groups"}, {"frequency_cm-1": 1026, "symmetry": "B1 (∥ c)", "relative_intensity": 0, "raman_active": true, "kinetic_energy": "H 98%", "motion": "turns OH groups"}, {"frequency_cm-1": 1075, "symmetry": "B2 (∥ b)", "relative_intensity": 8, "raman_active": true, "kinetic_energy": "H 94%", "motion": "turns OH groups"}, {"frequency_cm-1": 1075, "symmetry": "A", "relative_intensity": null, "raman_active": true, "kinetic_energy": "H 95%", "motion": "turns OH groups"}, {"frequency_cm-1": 1108, "symmetry": "B1 (∥ c)", "relative_intensity": 1, "raman_active": true, "kinetic_energy": "H 94%", "motion": "turns OH groups"}, {"frequency_cm-1": 1119, "symmetry": "B3 (∥ a)", "relative_intensity": 0, "raman_active": true, "kinetic_energy": "H 95%", "motion": "turns OH groups"}, {"frequency_cm-1": 1146, "symmetry": "B3 (∥ a)", "relative_intensity": 7, "raman_active": true, "kinetic_energy": "H 95%", "motion": "turns OH groups"}, {"frequency_cm-1": 1147, "symmetry": "B1 (∥ c)", "relative_intensity": 1, "raman_active": true, "kinetic_energy": "H 95%", "motion": "turns OH groups"}, {"frequency_cm-1": 1162, "symmetry": "A", "relative_intensity": null, "raman_active": true, "kinetic_energy": "H 95%", "motion": "turns OH groups"}, {"frequency_cm-1": 1166, "symmetry": "B2 (∥ b)", "relative_intensity": 0, "raman_active": true, "kinetic_energy": "H 96%", "motion": "turns OH groups"}, {"frequency_cm-1": 3245, "symmetry": "A", "relative_intensity": null, "raman_active": true, "kinetic_energy": "H 93%", "motion": "stretches O–H"}, {"frequency_cm-1": 3245, "symmetry": "B2 (∥ b)", "relative_intensity": 36, "raman_active": true, "kinetic_energy": "H 93%", "motion": "stretches O–H"}, {"frequency_cm-1": 3297, "symmetry": "B1 (∥ c)", "relative_intensity": 52, "raman_active": true, "kinetic_energy": "H 94%", "motion": "stretches O–H"}, {"frequency_cm-1": 3311, "symmetry": "B3 (∥ a)", "relative_intensity": 100, "raman_active": true, "kinetic_energy": "H 94%", "motion": "stretches O–H"}, {"frequency_cm-1": 3331, "symmetry": "B1 (∥ c)", "relative_intensity": 27, "raman_active": true, "kinetic_energy": "H 94%", "motion": "stretches O–H"}, {"frequency_cm-1": 3354, "symmetry": "B3 (∥ a)", "relative_intensity": 0, "raman_active": true, "kinetic_energy": "H 94%", "motion": "stretches O–H"}, {"frequency_cm-1": 3365, "symmetry": "A", "relative_intensity": null, "raman_active": true, "kinetic_energy": "H 94%", "motion": "stretches O–H"}, {"frequency_cm-1": 3381, "symmetry": "B2 (∥ b)", "relative_intensity": 46, "raman_active": true, "kinetic_energy": "H 94%", "motion": "stretches O–H"}]}, "structure": {"cell": {"a": 4.834, "b": 5.075, "c": 8.533}, "sites": [["Zn", "4a", 0.0717, 0.1471, 0.1238], ["O", "4a", 0.1155, 0.6176, 0.5789], ["O", "4a", 0.1759, 0.8175, 0.2238], ["H", "4a", 0.0325, 0.1391, 0.8427], ["H", "4a", 0.2487, 0.68, 0.1537]], "relaxed_in": "r²SCAN", "starting_structure": "a measured one, of the deuterated compound, from the Crystallography Open Database"}, "ground_state": {"method": "r²SCAN", "program": "dft", "energy_above_hull_meV_per_atom": 0, "magnetic_order": "none"}, "notes_on_the_results": {"notes": ["The Born charges, as means over directions and each element's atoms, are 1.93 for Zn, −1.53 for O and 0.56 for H. A line's dipole needn't follow from the mean Born charges, since their principal values run from 0.18 to 1.25 for H."]}, "run_times": {"this_property": ["r²SCAN DFPT Γ-point phonons, permittivity and Born charges with their ground state (20 atoms, 48 k-points, further k-points of its own for the field's response): 53 s on 16 vCPUs (Intel Xeon)."]}}